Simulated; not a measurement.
{"series": "Ions by the loss of CO from CoMe(CO)ₙ, in the gas", "what_changes": "the number of CO ligands, n", "about": "These values are gathered from the members' own records, and the series may have further members that aren't given here. A pair of members is compared in the methods that have both. The methods disagree on it if two put it in opposite orders, each by more than any stated margin, and it's otherwise too close to tell if one is within that margin. Signs are counted likewise. A percentage is null where the mean size is within the margin. Agreement between methods doesn't show that they're right.", "quantities": [{"quantity": "the threshold at 0 K of dissociative ionisation, in eV", "methods_and_checks": ["A threshold is the least energy that an electron has to bring for the parts at rest, with no barrier or resonance calculated, and a negative one means that the step gives out energy. Single points in PySCF, in a triple-zeta basis with diffuse functions (quadruple zeta for CCSD(T)), on ωB97X-D3(BJ) structures, with a shared spin–orbit shift and, unless the value is vertical, zero-point energy. A member may never have been made. Each ion has the lowest form that any start reached. Other isomers weren't searched for, and may lie lower. The check that follows covers only the members that are marked as within it. On 16 measured thresholds of dissociative ionisation (of halomethanes, three hydrides and three carbonyls), ωB97M-V is off by a mean of 0.25 eV (2.1%), which passes the limit of 3% that was set beforehand, as do its trends."], "members": [{"member": "e⁻ + CoMe(CO) → CoMe⁺ + CO + 2 e⁻", "note": "CCSD(T) is unsure, since its triples move it by 0.67 eV for this value.", "ωB97M-V": 8.82, "PBE0-D3(BJ)": 8.99, "r²SCAN-D4": 9.5, "B2GP-PLYP-D3(BJ)": 9.42, "CCSD(T)": 9.07}, {"member": "e⁻ + CoMe(CO)2 → CoMe(CO)⁺ + CO + 2 e⁻", "note": "ωB97M-V is 0.35 eV from CCSD(T) for this value, so the main value is unsure. CCSD(T) is unsure, since its triples move it by 0.76 eV for this value.", "ωB97M-V": 8.48, "PBE0-D3(BJ)": 8.77, "r²SCAN-D4": 9.33, "B2GP-PLYP-D3(BJ)": 9.11, "CCSD(T)": 8.83}, {"member": "e⁻ + CoMe(CO)3 → CoMe(CO)2⁺ + CO + 2 e⁻", "note": "ωB97M-V is 0.84 eV from CCSD(T) for this value, so the main value is unsure. CCSD(T) is unsure, since its triples move it by 1.10 eV for this value. Its own record has more doubts.", "ωB97M-V": 8.3, "PBE0-D3(BJ)": 8.72, "r²SCAN-D4": 9.35, "B2GP-PLYP-D3(BJ)": 9.96, "CCSD(T)": 9.14}, {"member": "e⁻ + CoMe(CO)4 → CoMe(CO)3⁺ + CO + 2 e⁻", "note": "ωB97M-V lies 0.44 eV outside the other functionals' range for this value, so the main value is unsure. In smaller compounds of transition metals where it did so, CCSD(T) usually lay towards the others. The double hybrid lies 0.86 eV outside the other functionals' range for this value. Either side may be wrong, as where one determinant describes a species badly.", "ωB97M-V": 8.11, "PBE0-D3(BJ)": 8.55, "r²SCAN-D4": 9.34, "B2GP-PLYP-D3(BJ)": 10.21}], "agreement": {"margin": 0.05, "all methods": {"on_each_member's_sign": {"agree": 4, "disagree": 0}, "on_each_pair's_order": {"agree": 1, "disagree": 5}}, "PBE0-D3(BJ) against ωB97M-V": {"on_each_member's_sign": {"agree": 4, "disagree": 0}, "on_each_pair's_order": {"agree": 5, "disagree": 0, "too_close_to_tell": 1}, "mean_difference": 0.33, "mean_absolute_difference_as_percent_of_the_mean_size": 3.9, "mean_absolute_difference_in_changes_between_members_as_percent_of_their_mean_size": 40.7}, "r²SCAN-D4 against ωB97M-V": {"on_each_member's_sign": {"agree": 4, "disagree": 0}, "on_each_pair's_order": {"agree": 3, "disagree": 0, "too_close_to_tell": 3}, "mean_difference": 0.952, "mean_absolute_difference_as_percent_of_the_mean_size": 11.3, "mean_absolute_difference_in_changes_between_members_as_percent_of_their_mean_size": 80.1}, "B2GP-PLYP-D3(BJ) against ωB97M-V": {"on_each_member's_sign": {"agree": 4, "disagree": 0}, "on_each_pair's_order": {"agree": 1, "disagree": 5}, "mean_difference": 1.25, "mean_absolute_difference_as_percent_of_the_mean_size": 14.8, "mean_absolute_difference_in_changes_between_members_as_percent_of_their_mean_size": 239.4}, "CCSD(T) against ωB97M-V": {"on_each_member's_sign": {"agree": 3, "disagree": 0}, "on_each_pair's_order": {"agree": 1, "disagree": 2}, "mean_difference": 0.48, "mean_absolute_difference_as_percent_of_the_mean_size": 5.6, "mean_absolute_difference_in_changes_between_members_as_percent_of_their_mean_size": 113.5}}}, {"quantity": "the threshold at 0 K of dissociative attachment, with the electron on what remains, in eV", "methods_and_checks": ["A threshold is the least energy that an electron has to bring for the parts at rest, with no barrier or resonance calculated, and a negative one means that the step gives out energy. Single points in PySCF, in a triple-zeta basis with diffuse functions (quadruple zeta for CCSD(T)), on ωB97X-D3(BJ) structures, with a shared spin–orbit shift and, unless the value is vertical, zero-point energy. A member may never have been made. Each ion has the lowest form that any start reached. Other isomers weren't searched for, and may lie lower. Thresholds of attachment aren't checked against measurements."], "members": [{"member": "e⁻ + CoMe(CO) → CoMe⁻ + CO", "note": "The methods disagree on the spin of CoMe⁻: the doublet is lower in B2GP-PLYP-D3(BJ), by up to 0.17 eV. The relaxed CoMe⁻ is taken as the quartet in every method.", "ωB97M-V": 0.69, "PBE0-D3(BJ)": 0.92, "r²SCAN-D4": 1.19, "B2GP-PLYP-D3(BJ)": 1.54, "CCSD(T)": 0.92}, {"member": "e⁻ + CoMe(CO)2 → CoMe(CO)⁻ + CO", "note": "In ωB97M-V, CoMe(CO)⁻ is a mixture of spins (⟨S²⟩ is 1.04, against 0.75 for a pure doublet), and no energy is corrected for that.", "ωB97M-V": -0.29, "PBE0-D3(BJ)": -0.12, "r²SCAN-D4": -0.17, "B2GP-PLYP-D3(BJ)": 0.42, "CCSD(T)": -0.5}, {"member": "e⁻ + CoMe(CO)3 → CoMe(CO)2⁻ + CO", "note": "ωB97M-V is 0.36 eV from CCSD(T) for this value, so the main value is unsure. CCSD(T) is unsure, since its triples move it by 0.60 eV for this value. Its own record has more doubts.", "ωB97M-V": -0.31, "PBE0-D3(BJ)": -0.23, "r²SCAN-D4": -0.06, "B2GP-PLYP-D3(BJ)": 1.27, "CCSD(T)": 0.05}, {"member": "e⁻ + CoMe(CO)4 → CoMe(CO)3⁻ + CO", "note": "The double hybrid lies 1.65 eV outside the other functionals' range for this value. Either side may be wrong, as where one determinant describes a species badly. In the reference determinant of B2GP-PLYP-D3(BJ), CoMe(CO)3⁻ is a mixture of spins (⟨S²⟩ is 1.57, against 0.75 for a pure doublet), which makes B2GP-PLYP-D3(BJ) less sure.", "ωB97M-V": -0.4, "PBE0-D3(BJ)": -0.39, "r²SCAN-D4": -0.27, "B2GP-PLYP-D3(BJ)": 1.38}], "agreement": {"margin": 0.05, "all methods": {"on_each_member's_sign": {"agree": 1, "disagree": 3}, "on_each_pair's_order": {"agree": 3, "disagree": 3}}, "PBE0-D3(BJ) against ωB97M-V": {"on_each_member's_sign": {"agree": 4, "disagree": 0}, "on_each_pair's_order": {"agree": 5, "disagree": 0, "too_close_to_tell": 1}, "mean_difference": 0.123, "mean_absolute_difference_as_percent_of_the_mean_size": 29.0, "mean_absolute_difference_in_changes_between_members_as_percent_of_their_mean_size": 22.8}, "r²SCAN-D4 against ωB97M-V": {"on_each_member's_sign": {"agree": 4, "disagree": 0}, "on_each_pair's_order": {"agree": 5, "disagree": 0, "too_close_to_tell": 1}, "mean_difference": 0.25, "mean_absolute_difference_as_percent_of_the_mean_size": 59.2, "mean_absolute_difference_in_changes_between_members_as_percent_of_their_mean_size": 38.3}, "B2GP-PLYP-D3(BJ) against ωB97M-V": {"on_each_member's_sign": {"agree": 1, "disagree": 3}, "on_each_pair's_order": {"agree": 3, "disagree": 2, "too_close_to_tell": 1}, "mean_difference": 1.23, "mean_absolute_difference_as_percent_of_the_mean_size": 291.1, "mean_absolute_difference_in_changes_between_members_as_percent_of_their_mean_size": 119.8}, "CCSD(T) against ωB97M-V": {"on_each_member's_sign": {"agree": 2, "disagree": 0, "too_close_to_tell": 1}, "on_each_pair's_order": {"agree": 2, "disagree": 0, "too_close_to_tell": 1}, "mean_difference": 0.127, "mean_absolute_difference_as_percent_of_the_mean_size": 62.0, "mean_absolute_difference_in_changes_between_members_as_percent_of_their_mean_size": 57.0}}}]}